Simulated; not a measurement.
{"formula": "Na2CuGaF7", "space_group": "C2/c", "property": "altermagnetism and spin splitting", "method": {"name": "r²SCAN+U (U = 3 eV on Cu)", "program": "dft", "known_error": "Its classing of a given order agreed with a second analysis for all 137 antiferromagnets in our tests, and r²SCAN overstated the largest splitting by 40% in the one metal that we set against photoemission (Yang et al., arXiv:2405.12575)."}, "notes": ["These values belong to the calculated collinear order, which may well not be the real one, and another order would have others.", "The remaining notes are on the crystal's structure and ground state.", "In our tests on five chlorides and bromides, the gap in r²SCAN with a U was up to 1.5 eV too narrow. We have tested no fluoride, whose gap may be several eV too narrow.", "r²SCAN+U can choose the wrong magnetic order, or give one to a crystal that really has none."], "caution": "Some of these results are doubtful; see the notes after them.", "structure": {"cell": {"a": 12.389, "b": 7.251, "c": 12.79, "beta": 110.35}, "sites": [["Na", "4a", 0, 0, 0], ["Na", "4e", 0, 0.2303, 0.25], ["Na", "8f", 0.2469, 0.4572, 0.2504], ["Cu", "4b", 0, 0.5, 0], ["Cu", "4c", 0.25, 0.25, 0], ["Ga", "4d", 0.25, 0.25, 0.5], ["Ga", "4e", 0, 0.7586, 0.25], ["F", "8f", 0.0462, 0.0519, 0.6742], ["F", "8f", 0.0507, 0.43, 0.6775], ["F", "8f", 0.0917, 0.3106, 0.4599], ["F", "8f", 0.1218, 0.3276, 0.0522], ["F", "8f", 0.1567, 0.2352, 0.8488], ["F", "8f", 0.2057, 0.0173, 0.5363], ["F", "8f", 0.212, 0.1941, 0.3452]], "relaxed_in": "r²SCAN+U (U = 3 eV on Cu)", "starting_structure": "a calculated one from the Materials Project"}, "values": {"is_altermagnet": true, "largest_spin_moment_within_a_sphere_μB": 0.82, "wave_type": "d", "mean_splitting_in_the_top_1_eV_of_filled_states_eV": 0.013, "mean_splitting_in_the_bottom_1_eV_of_empty_states_eV": 0.015, "largest_splitting_in_those_filled_states_eV": 0.092, "is_clearly_below_other_sorts_of_order": false, "best_other_order_less_best_altermagnet_meV_per_magnetic_atom": 0.0}, "ground_state": {"method": "r²SCAN+U", "program": "dft", "energy_above_hull_meV_per_atom": 6, "magnetic_order": "antiferromagnetic"}, "notes_on_the_results": {"notes": ["In the calculated order, spins are opposed in all of the Cu1–Cu2 pairs at 3.59 Å. An element's sites are numbered as they come in the structure. The real crystal's pattern can be another.", "It is an altermagnet, of d-wave type. No translation or inversion takes one spin's atoms to the other's, but a twofold rotation does. So the two spins' bands are split, with a sign that changes across two surfaces through Γ. Of the orders that were searched, the best that isn't an altermagnet lies within 0.5 meV per Cu of it, which is too close to rank. That compares the best order of each sort on the structure and k-points of the search's rougher runs, and so leaves out what each gains by relaxing. The two oppose about the same shares of the near pairs of spins, so a list of orders by those shares may show them as one. An order that alternates from cell to cell is no altermagnet. For each of the 5 distinct ways to double the cell, the one that is most like this order was also run, with no atom moved from this order's own relaxed structure. The lowest of those, which alternates across the (001) planes, lies within 0.5 meV per Cu of it, which is too close to rank. The energy that is given for the best other order counts the lowest of the doubled cells too.", "The splittings leave out spin–orbit coupling, and are between each band and the same band of the other spin at its k-point. A mean splitting is over a mesh of 251 k-points that is skewed to keep off the planes where symmetry allows no splitting. The largest splitting found in the top 1 eV of the filled states is 0.092 eV, between −0.96 and −0.87 eV from the valence top, at the zone-boundary point k = (0.5, 0.5, 0). Bands are paired in order of energy, which understates a splitting where they cross. Here k is in the reciprocal axes of the conventional cell."]}, "run_times": {"this_property": ["r²SCAN+U single point with band energies (44 atoms, 72 k-points, bands at 125 k-points, spin-polarised): 2.6 min on 16 vCPUs (AMD EPYC).", "r²SCAN+U single point, 6 runs (spin-polarised): from 42 s (44 atoms, 32 k-points) to 1.9 min (88 atoms, 16 k-points) on 16 vCPUs (AMD EPYC), summing to 7.5 min.", "Together these used 2.7 vCPU-hours."]}}